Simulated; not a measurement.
{"formula": "Rb2LaCeO4", "space_group": "P2/m", "property": "effective masses", "method": {"name": "r²SCAN+U without spin–orbit coupling or phonons, as the bare bands' conductivity masses, averaged over each edge's carriers at 300 K", "program": "The DFT code and BoltzTraP2 26.3.1"}, "notes": ["A carrier's mass is the harmonic mean over directions.", "The distance to the next band is the least at one k-point, among the states within 0.1 eV of the edge.", "The moments are held in their order, which a real crystal may have lost at 300 K. Another order, even of nearly the same energy, can halve or double a heavy mass.", "Values are capped at 50 mₑ. A heavier mass is only rough, and the interpolation's noise can make it far too light.", "These masses can depend strongly on the U, and with the same U two codes differed by a quarter in one of our tests. Real carriers in such a crystal may hop as small polarons, which are left out.", "The remaining notes are on the crystal's structure and ground state.", "In our tests on UO₂, CeO₂ and CeF₃, the gap in r²SCAN+U was about 1 to 3 eV too narrow (against the measured gaps in Chen and Kaltsoyannis, J. Phys. Chem. C 126, 11426, 2022; Lukens et al., Chemical Science, 2023; and Itoh et al., Journal of Luminescence, 2009).", "r²SCAN+U can choose the wrong magnetic order, or give one to a crystal that really has none."], "caution": "Some of these results are doubtful; see the notes after them.", "values": {"electron_mass_mₑ": 0.72, "electron_masses_by_direction_mₑ": {"at 8° from c": 0.65, "at 8° from the normal to the bc plane": 0.75, "along b": 0.78}, "electron_density_of_states_mass_mₑ": 0.93, "effective_density_of_conduction_states_at_300_K_per_cm3": 2.2e+19, "distance_to_the_next_conduction_band_of_its_spin_eV": 0.06, "hole_mass_mₑ": "over 50", "hole_masses_by_direction_mₑ": {"at 15° from the normal to the ab plane": "over 50", "at 15° from a": "over 50", "along b": "over 50"}, "hole_density_of_states_mass_mₑ": 26, "effective_density_of_valence_states_at_300_K_per_cm3": 3.4e+21, "distance_to_the_next_valence_band_of_its_spin_eV": 2.8}, "structure": {"cell": {"a": 6.426, "b": 3.711, "c": 6.875, "beta": 108.18}, "sites": [["Rb", "1a", 0, 0, 0], ["Rb", "1e", 0.5, 0.5, 0], ["La", "1f", 0, 0.5, 0.5], ["Ce", "1g", 0.5, 0, 0.5], ["O", "2m", 0.2305, 0, 0.6818], ["O", "2n", 0.2754, 0.5, 0.3181]], "relaxed_in": "r²SCAN+U (U = 1 eV on Ce)", "starting_structure": "a calculated one from the Alexandria database"}, "ground_state": {"method": "r²SCAN+U", "program": "dft", "energy_above_hull_meV_per_atom": 0, "magnetic_order": "antiferromagnetic"}, "notes_on_the_results": {"notes": ["Holes: 130 mₑ at 15° from the normal to the ab plane, 460 at 15° from a and 1100 along b, with a harmonic mean of 280. Their density-of-states mass, with all bands and valleys, is 26.4 mₑ. At the edge's own wavevector, the next band of its spin lies 2.87 eV lower. Among the states within 0.1 eV of the edge, that vertical distance falls to about 2.80 eV.", "The gap of these bands, 1.04 eV, is well under HSE06's, 2.46, so their edges may be other states than the real ones, or have other shapes.", "The conduction band may be cerium's 4f, which r²SCAN misplaces.", "The magnetic cell is twice as large as the crystal's primitive cell. That folds the bands, so the next band can be the same one, brought from another wavevector."], "on_the_method": {"known_error": "We have no test on magnets or on bands as narrow as its holes', whose masses depend strongly on the functional and the U, and whose real carriers often hop as small polarons."}}, "run_times": {"this_property": ["r²SCAN+U single point with band energies, 5 runs (16 atoms, 128 k-points, spin-polarised): from 96 s (bands at 211 k-points) to 2.4 min (bands at 320 k-points) on 16 vCPUs (Intel Xeon), summing to 10 min.", "BoltzTraP2, band interpolation and Boltzmann transport (16 atoms, 8 bands, 498 irreducible k-points): 5 s on 4 vCPUs (Intel Xeon).", "Together these used 2.8 vCPU-hours."]}}